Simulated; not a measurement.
{"formula": "Ba2LaIn3", "space_group": "Cmmm", "property": "orbital make-up of the electronic states", "method": {"name": "r²SCAN, with Löwdin's projections of the states", "program": "our DFT code", "known_error": "In our tests on 61 crystals, our DFT code and VASP agreed within 0.05 eV on a centre and 1 point on a share nine times in ten, but another choice of orbitals often changes a share by 10 to 60% of itself, and typically moves a centre by 0.1 eV, or by 0.3 for an early metal's d and 0.7 for a metal's p."}, "notes": ["Our DFT code projects the states on free atoms' orbitals, made orthogonal by Löwdin's method, and our own script averages over energy, so counts and shares are approximate.", "A shell's centre is the mean energy of the middle 80% of its filled states, over all its element's atoms, and its marks are the means around their 10% and 90% points. Its count includes its share of the bonds, so a formally empty shell has one too.", "Energies are from the Fermi level, and states are counted down to −12 eV, or −17 for Ba 5p, La 5d, In 5s and In 5p. A shell may have gaps between its marks, so its centre is a mean and needn't be a level. Weight in a distant band can pull a mark far out, and the centre too.", "Densities of states are of both spins, and are converged to about 5%, except beside narrow peaks and in dips. Those at the Fermi level are averaged over about 0.1 eV, so beside a steep edge they take in its tail.", "The rest of the states lies in shells that aren't named, such as most elements' outer s, or in no orbital, as between the atoms. Most metals' empty p shells aren't projected on, so their neighbours' counts and shares take in part of that weight.", "The empty d shell of Ba is projected on for the shares, and not for the counts.", "The d shells of Ba and La are wide enough to take in part of the neighbours' states, so their weight in the filled states and at the Fermi level can be too high.", "The f shell of La is empty in the free atom, so its count is mixed in from other states, and its weight in the filled states and at the Fermi level depends much on the projection.", "These states are calculated without spin–orbit coupling, which would split Ba 5p and In 5p."], "values": {"filled_shells": {"Ba 5p": {"electrons_per_atom": 5.9, "centre_eV": -14.14, "lower_mark_eV": -14.6, "upper_mark_eV": -13.9}, "La 5d": {"electrons_per_atom": 2.2, "centre_eV": -1.9, "lower_mark_eV": -5.3, "upper_mark_eV": -0.3}, "La 4f": {"electrons_per_atom": 0.1, "centre_eV": -0.93, "lower_mark_eV": -3.3, "upper_mark_eV": -0.2}, "In 5s": {"electrons_per_atom": 1.5, "centre_eV": -5.13, "lower_mark_eV": -6.1, "upper_mark_eV": -3.3}, "In 5p": {"electrons_per_atom": 2.4, "centre_eV": -1.23, "lower_mark_eV": -4.3, "upper_mark_eV": -0.3}}, "states_at_the_fermi_level_per_eV_per_atom": 0.44, "mean_states_per_eV_per_atom_in_ranges_from_the_fermi_level": {"−1.5 to 0 eV": 0.82, "−0.3 to 0 eV": 0.64, "0 to 0.3 eV": 0.56, "0 to 1.5 eV": 1.04}, "shares_at_the_fermi_level_percent": {"In 5p": 45, "Ba 5d": 23, "La 5d": 20, "In 5s": 4, "La 4f": 3, "the rest": 5}, "states_at_the_fermi_level_per_eV_per_atom_of_its_element": {"Ba 5d": 0.31, "La 5d": 0.53, "La 4f": 0.069, "In 5s": 0.037, "In 5p": 0.4}}, "structure": {"cell": {"a": 5.899, "b": 17.948, "c": 8.165}, "sites": [["Ba", "2a", 0, 0, 0], ["Ba", "2d", 0, 0, 0.5], ["Ba", "4i", 0, 0.3332, 0], ["La", "4j", 0, 0.3459, 0.5], ["In", "4l", 0, 0.5, 0.2557], ["In", "8n", 0, 0.1791, 0.2939]], "relaxed_in": "r²SCAN", "starting_structure": "a calculated one from the Alexandria database"}, "ground_state": {"method": "r²SCAN", "program": "our DFT code", "energy_above_hull_meV_per_atom": 54, "magnetic_order": "none"}, "notes_on_the_results": {"notes": ["Within 1.5 eV of the Fermi level the density of states, per eV and atom and averaged over about 0.1 eV, is highest (1.85) at the upper end of that range. Within 1.5 eV of the Fermi level it is lowest (0.43) at +0.05 eV."]}, "run_times": {"this_property": ["Our DFT code, r²SCAN single point with density of states, 2 runs (12 atoms, 245 k-points, 1,152-point k-mesh for the density of states): 56 to 71 s each on 16 vCPUs (AMD EPYC).", "Of these, the runs added for the analysis of the shells (methods run: r²SCAN) used 15 vCPU-minutes.", "Of these, the runs added for the analysis of the Fermi level (methods run: r²SCAN) used 19 vCPU-minutes.", "A calculation may also rest on runs that weren't added for it."]}}